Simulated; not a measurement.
{"formula": "Ba2Mg3F10", "space_group": "C2/m", "property": "lattice thermal conductivity", "of": {"temperature_K": 300}, "method": {"name": "the phonons' Boltzmann equation with three-phonon, four-phonon and isotope scattering, and wave-like tunnelling between branches, on forces from r²SCAN", "program": "The DFT code, phono3py 4.13 and FourPhonon 1.3, with our own scripts for the force constants", "known_error": "In our test of r²SCAN near 300 K on 7 crystals with such strongly damped phonons, it was typically a factor of 1.4 from the measured value, and mostly too low."}, "notes": ["The crystal is taken as perfectly ordered, and any mixing of its elements on one kind of site, as in a solid solution, would usually lower the conductivity, and greatly if their masses differ widely.", "The conductivity is a mean over directions, for the perfect lattice as it is at 0 K, whether or not that survives to this temperature.", "The force constants were fitted to the forces in 70 randomly displaced supercells, with Born charges found by perturbation theory with r²SCAN.", "The strongest bonds set the cubic forces' share, which says little of a loosely held atom.", "The carriers' medians are weighted by the heat that each mode carries, and that of the free path needn't be the product of the other two. These medians follow whichever modes still carry the heat, so more scattering can raise them.", "Branches are counted from the lowest at each wavevector.", "The phonons' mesh has 210 wavevectors, and a listed mode's share of the heat is that of all its equivalent wavevectors together. The modes nearest Γ also stand for the longer waves that the mesh misses, so their shares, and those of the lowest frequencies, depend on the mesh. The four-phonon rates are sampled at random, so the lifetime and share of a mode that is scattered mostly that way can be far off.", "Tunnelling between branches is in the conductivity, and is left out of the shares of the heat and of the medians.", "The grains' walls are taken to scatter every phonon. The values by axis within one grain have the bulk crystal's tunnelling.", "An element's sites are numbered in the order in which the structure lists them.", "Wavevectors q are in the reciprocal axes of the conventional cell.", "The remaining notes are on the crystal's structure and ground state.", "The gap of a halide in r²SCAN is typically 25 to 35% too narrow, by our tests."], "caution": "Some of these results are doubtful; see the notes after them.", "values": {"conductivity_W_per_m_K": 1.7, "conductivity_by_axis_W_per_m_K": {"a": 1.8, "b": 1.8, "c": 1.4}, "principal_conductivities_W_per_m_K": [1.4, 1.8, 1.8], "isotopically_pure_conductivity_W_per_m_K": 1.7, "conductivity_in_100_nm_grains_W_per_m_K": 1.5, "conductivity_by_axis_within_one_100_nm_grain_W_per_m_K": {"a": 1.5, "b": 1.7, "c": 1.2}, "frequency_below_which_heat_is_carried_in_100_nm_grains_cm-1": {"50%": 54, "90%": 318}, "percent_of_heat_by_the_lowest_three_branches_in_100_nm_grains": 55, "lattice_thermal_diffusivity_mm2_per_s": 0.62, "isochoric_heat_capacity_MJ_per_m3_K": 2.67, "heat_carriers": {"median_free_path_nm": 8.9, "median_speed_km_per_s": 2.3, "median_lifetime_ps": 3.9, "percent_of_heat_capacity_that_carries_half_the_heat": 0.5}, "frequency_below_which_heat_is_carried_cm-1": {"50%": 44, "90%": 298}, "percent_of_heat_by_frequency_cm-1": {"0 to 50": 54, "50 to 100": 15, "100 to 150": 6, "150 to 200": 5, "200 to 250": 5, "250 to 300": 5, "300 to 350": 4, "350 to 400": 2, "over 400": 4}, "percent_of_heat_by_branch": {"1": 23, "2": 24, "3": 15, "4": 3, "5": 1, "6": 1, "7 to 90": 33}, "modes_that_carry_the_most_heat": [{"branch": 3, "at": "q = (1/3, 0, 0)", "equivalent_wavevectors": 2, "frequency_cm-1": 35, "speed_km_per_s": 5.2, "lifetime_ps": 20, "percent_of_heat": 7.5}, {"branch": 2, "at": "q = (1/3, 0, 0)", "equivalent_wavevectors": 2, "frequency_cm-1": 20, "speed_km_per_s": 3.1, "lifetime_ps": 22, "percent_of_heat": 3.0}, {"branch": 2, "at": "q = (0, 1/7, 0)", "equivalent_wavevectors": 2, "frequency_cm-1": 26, "speed_km_per_s": 3.2, "lifetime_ps": 14, "percent_of_heat": 2.8}, {"branch": 1, "at": "q = (1/3, 0, 0)", "equivalent_wavevectors": 2, "frequency_cm-1": 19, "speed_km_per_s": 2.8, "lifetime_ps": 24, "percent_of_heat": 2.7}, {"branch": 1, "at": "q = (1/3, 1/7, 0)", "equivalent_wavevectors": 4, "frequency_cm-1": 29, "speed_km_per_s": 2.7, "lifetime_ps": 11, "percent_of_heat": 2.6}, {"branch": 3, "at": "q = (0, 1/7, 0)", "equivalent_wavevectors": 2, "frequency_cm-1": 41, "speed_km_per_s": 4.7, "lifetime_ps": 5.6, "percent_of_heat": 2.5}, {"branch": 3, "at": "q = (0, 0, 1/5)", "equivalent_wavevectors": 2, "frequency_cm-1": 42, "speed_km_per_s": 4.3, "lifetime_ps": 6.7, "percent_of_heat": 2.5}, {"branch": 2, "at": "q = (1/3, 1/7, 0)", "equivalent_wavevectors": 4, "frequency_cm-1": 32, "speed_km_per_s": 2.9, "lifetime_ps": 8.5, "percent_of_heat": 2.2}], "heat_capacity_weighted_anharmonic_linewidth_percent_of_frequency": 4.2, "cubic_forces_at_classical_thermal_displacements_percent_of_harmonic": 19, "four_phonon_percent_of_heat_carrying_phonons_scattering": 19, "tunnelling_percent_of_conductivity": 41}, "structure": {"cell": {"a": 18.487, "b": 5.931, "c": 7.783, "beta": 112}, "sites": [["Ba", "4i", 0.1143, 0, 0.7203], ["Ba", "4i", 0.2172, 0, 0.3154], ["Mg", "4g", 0, 0.2465, 0], ["Mg", "4i", 0.3227, 0, 0.984], ["Mg", "4i", 0.4262, 0, 0.5456], ["F", "4e", 0.25, 0.25, 0], ["F", "4h", 0, 0.2805, 0.5], ["F", "4i", 0.0168, 0, 0.1801], ["F", "4i", 0.2634, 0, 0.7195], ["F", "4i", 0.3664, 0, 0.2566], ["F", "4i", 0.4781, 0, 0.8179], ["F", "8j", 0.1107, 0.2473, 0.0263], ["F", "8j", 0.148, 0.262, 0.4736]], "relaxed_in": "r²SCAN", "starting_structure": "a calculated one from the Materials Project"}, "ground_state": {"method": "r²SCAN", "program": "dft", "energy_above_hull_meV_per_atom": 0, "magnetic_order": "none"}, "notes_on_the_results": {"notes": ["The direction of the lowest principal value lies 3° from c.", "The conductivity would be 19% higher without four-phonon scattering, and unchanged in the relaxation-time approximation.", "Our own correction for the longest sound waves, which phono3py's mesh samples poorly, gives 10% of the conductivity.", "Tunnelling isn't calculated again for the mean values without four-phonon scattering, with one isotope of each element and in grains, but is held at 0.68 W/(m K).", "By the fitted force constants, the lowest optical mode at Γ is 53 cm⁻¹, with 61% of its kinetic energy on F (26% on F4 and 12% on F1) and 38% on Ba (26% on Ba2 and 12% on Ba1); and the lowest mode of the waves that double the cell, at the zone-boundary point q = (1, 0, 0), is 34 cm⁻¹, with 65% of its kinetic energy on F (21% on F4 and 15% on F5) and 34% on Ba (24% on Ba2). Under 40 cm⁻¹ the fit can be off by tens of cm⁻¹, and can hide a weak instability.", "At 300 K its phonons are strongly damped. Heat then also shifts their frequencies, which is left out, and can change the value by a third or more.", "A separate calculation of its harmonic spectrum, by frozen waves, found no imaginary mode at its own wavevectors."]}, "run_times": {"this_property": ["Drawing of randomly displaced supercells: 5 s on 4 vCPUs (AMD EPYC).", "r²SCAN single point, 62 runs: from 7 s (90 atoms, 4 k-points) to 39 s (150 atoms, 6 k-points) on 16 vCPUs, summing to 16 min.", "r²SCAN single point, 7 runs (150 atoms, 4 k-points): 3 to 4 s each on one H100 GPU, summing to 22 s.", "r²SCAN single point, 5 runs: from 25 s (90 atoms, 4 k-points) to 3.8 min (120 atoms, 4 k-points) on 4 vCPUs, summing to 7.8 min.", "r²SCAN DFPT permittivity and Born charges with their ground state (30 atoms, 24 k-points, further k-points of its own for the field's response): 4 s on one H100 GPU.", "phono3py and FourPhonon, phonon Boltzmann transport with three-phonon scattering and randomly sampled four-phonon processes, after a fit of force constants to given forces (30 atoms, 210 three-phonon q-points): 9.9 min on 16 vCPUs (Intel Xeon).", "Together these used 7.4 vCPU-hours and 25 s of an H100."]}}